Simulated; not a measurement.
{"formula": "CaY2SnN", "space_group": "P4/mmm", "property": "plasma frequency and Fermi velocity", "method": {"name": "r²SCAN", "program": "The DFT code and BoltzTraP2 26.3.1", "known_error": "In our tests on 28 metals, its plasma frequencies missed the measured ones by 13% in the median and were mostly too high, most of all in the magnets Fe and FeSn, at 1.7 and 2.6 times the measured."}, "notes": ["BoltzTraP2 interpolated the bands from 180 irreducible k-points. The sums over the Fermi surface are at 300 K, without spin–orbit coupling. The plasma frequency is Drude's, unscreened. All electrons are taken to have one mean free path λ, which isn't calculated. Correlations that make electrons heavier are left out."], "structure": {"cell": {"a": 4.79, "c": 4.842}, "sites": [["Ca", "1a", 0, 0, 0], ["Y", "2e", 0, 0.5, 0.5], ["Sn", "1c", 0.5, 0.5, 0], ["N", "1b", 0, 0, 0.5]], "relaxed_in": "r²SCAN", "starting_structure": "a calculated one from the Alexandria database"}, "values": {"plasma_frequency_eV": 3.29, "rms_fermi_velocity_1e5_m_per_s": 4.86, "resistivity_times_mean_free_path_1e-16_ohm_m2": 22.4, "lowest_plasma_frequency_eV": 3.28, "highest_plasma_frequency_eV": 3.31, "resistivity_times_mean_free_path_along_best_axis_1e-16_ohm_m2": 21.9, "resistivity_times_mean_free_path_along_worst_axis_1e-16_ohm_m2": 23.4}, "ground_state": {"method": "r²SCAN", "program": "dft", "energy_above_hull_meV_per_atom": 52, "magnetic_order": "none"}, "notes_on_the_results": {"notes": ["The plasma frequency is 3.28 eV in the ab plane and 3.31 along c, with a root mean square of 3.29. On their own k-mesh, these sums have 0.39 states per eV and atom at the Fermi level.", "The resistivity times λ is 21.9 × 10⁻¹⁶ Ω m² in the ab plane and 23.4 along c, with a harmonic mean of 22.4."]}, "run_times": {"this_property": ["r²SCAN single point with band energies, 3 runs (5 atoms, 392 k-points): from 9 s (bands at 75 k-points) to 23 s (bands at 320 k-points) on 4 vCPUs, summing to 44 s.", "BoltzTraP2, band interpolation and Boltzmann transport, 2 runs (5 atoms, 5 bands): 3 s (180 irreducible k-points) and 4 s (75 irreducible k-points) on 4 vCPUs (AMD EPYC).", "Together these used 3.4 vCPU-minutes."]}}